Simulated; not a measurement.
{"formula": "AlH5C6OCl2", "space_group": "P-1", "property": "band gap under pressure", "method": {"name": "r²SCAN+rVV10, from cells of slightly less and more volume with the shape and atoms relaxed, at 0 K", "program": "dft", "known_error": "In our tests of r²SCAN on nine mostly stiff crystals without moments, the gap's dE/d ln V was on average 1.0 eV from the measured one and its dE/dP 7 meV per GPa, though a soft crystal's error per GPa can be many times that."}, "notes": ["Its molecules, chains or layers are only weakly bound to one another, so the modulus, and any slope per GPa, is rough.", "The remaining notes are on the crystal's structure and ground state.", "In a crystal of molecules, the gap in r²SCAN+rVV10 was typically 35 to 45% narrower than by G₀W₀ in our tests."], "structure": {"cell": {"a": 7.238, "b": 7.849, "c": 8.419, "alpha": 117.23, "beta": 111.87, "gamma": 94.24}, "sites": [["Al", "2i", 0.049, 0.3978, 0.1004], ["H", "2i", 0.0288, 1.0034, 0.2121], ["H", "2i", 0.1962, 0.3241, 0.5373], ["H", "2i", 0.3322, 0.7022, 0.5035], ["H", "2i", 0.4257, 0.3349, 0.8484], ["H", "2i", 0.4898, 0.022, 0.83], ["C", "2i", 0.1327, 0.0084, 0.3471], ["C", "2i", 0.1722, 0.8363, 0.3409], ["C", "2i", 0.2258, 0.1885, 0.531], ["C", "2i", 0.2999, 0.8381, 0.5119], ["C", "2i", 0.354, 0.1942, 0.705], ["C", "2i", 0.3899, 0.0189, 0.6951], ["O", "2i", 0.0802, 0.6545, 0.1557], ["Cl", "2i", 0.1563, 0.6875, 0.8097], ["Cl", "2i", 0.327, 0.3211, 0.1741]], "relaxed_in": "r²SCAN+rVV10", "starting_structure": "a measured one from the Crystallography Open Database"}, "values": {"gap_slope_with_pressure_meV_per_GPa": -171, "gap_slope_with_log_volume_eV": 1.95, "least_direct_gap_slope_with_log_volume_eV": 1.72, "hydrostatic_bulk_modulus_GPa": 11.4}, "ground_state": {"method": "r²SCAN+rVV10", "program": "dft", "energy_above_hull_meV_per_atom": 161, "band_gap_eV": 3.94, "magnetic_order": "none"}, "notes_on_the_results": {"notes": ["With 2% less and more volume (steps of 0.02 in ln V), and the shape and atoms relaxed, the pressure changes by +0.25 and −0.20 GPa, which is a bulk modulus of 11.4 GPa. Each 1% of volume changes a by 0.45%, b by 0.28% and c by 0.32%, and the angles too.", "The r²SCAN+rVV10 gap changes by −39 meV when squeezed and by +39 meV when stretched, so dE/d ln V is 1.95 eV and dE/dP is −171.3 meV per GPa.", "The least direct gap changes by −34 meV when squeezed and by +35 meV when stretched, so its dE/d ln V is 1.72 eV and its dE/dP is −150.7 meV per GPa."]}, "run_times": {"this_property": ["r²SCAN+rVV10 relaxation in a fixed cell, 11 runs (30 atoms, 120 k-points): from 16 s (1 step) to 65 s (6 steps) on 16 vCPUs, summing to 7.1 min.", "r²SCAN+rVV10 single point with band energies, 3 runs (30 atoms, 36 k-points, bands at 38 k-points): 10 to 19 s each on 16 vCPUs (Intel Xeon), summing to 43 s.", "Together these used 2.1 vCPU-hours."]}}